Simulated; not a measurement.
{"formula": "NbPd9Sb2", "space_group": "P4/mmm", "property": "electric field gradients and quadrupole couplings", "method": {"name": "r²SCAN", "program": "dft", "known_error": "In our tests on 74 crystals, 83 quadrupole couplings of various elements lay typically 10% from the measured ones, and within 25% four times in five, though small ones can be far off."}, "notes": ["Spin–orbit coupling is left out, which can move the gradients at and beside Sb. In our tests it moved some heavy elements' by next to nothing, and Bi's in Bi₂Se₃ by over half."], "caution": "Some of these results are doubtful; see the notes after them.", "values": {"sites": null}, "structure": {"cell": {"a": 3.98, "c": 12.124}, "sites": [["Nb", "1a", 0, 0, 0], ["Pd", "1c", 0.5, 0.5, 0], ["Pd", "2e", 0, 0.5, 0.5], ["Pd", "2h", 0.5, 0.5, 0.326], ["Pd", "4i", 0, 0.5, 0.1559], ["Sb", "2g", 0, 0, 0.3369]], "relaxed_in": "r²SCAN", "starting_structure": "a calculated one from the Alexandria database"}, "ground_state": {"method": "r²SCAN", "program": "dft", "energy_above_hull_meV_per_atom": 58, "magnetic_order": "none"}, "notes_on_the_results": {"notes": ["The gradients are for atoms at rest. Vzz is the tensor's principal value of largest size, in 10²¹ V/m², and η its asymmetry. C_Q is the size of eQVzz/h, for ¹²¹Sb, which has spin 5/2 and Q = −543 mb (Stone, IAEA, INDC(NDS)-0833, 2021). A site's number counts its element's sites in the structure's order. None is given as a value, since a gradient at Sb didn't settle.", "The gradient at Sb didn't settle, since its Vzz of about +0.01 changes by 0.22 on a coarser mesh of k-points.", "Vzz at other sites: Nb +1.26, Pd1 −9.28, Pd2 −8.68, Pd3 −9.44, Pd4 −9.45.", "At another element's site that isn't called unsure, a coarser mesh of k-points may change the gradient by up to a quarter, or by 0.04 × 10²¹ V/m² where it is small."]}, "run_times": {"this_property": ["r²SCAN single point with electric field gradients (12 atoms, 972 k-points): 12 s on 16 vCPUs (Intel Xeon).", "r²SCAN single point with electric field gradients (12 atoms, 486 k-points): 41 s on 4 vCPUs (Intel Xeon).", "Together these used 5.9 vCPU-minutes."]}}